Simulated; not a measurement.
{"property": "core-level binding energies and their shifts (XPS)", "surface": "bare Rh(111)", "species": "Cl (chlorine atom), adsorbed whole. It is bonded to 3 Rh of the surface, in a hollow with no atom of the next layer beneath it.", "structure_from": "r²SCAN+rVV10 in our DFT code relaxed it, after a search with a learned potential. It's the lowest structure found in which the adsorbate stays whole, and its reactions, which may lead lower, weren't searched for. In that functional it lies at -3.78 eV from the clean slab and the free adsorbate.", "series": ["Core levels after adsorption of single atoms on bare Rh(111), changing the element", "Core levels after adsorption of Cl on the close-packed faces of bare metals, changing the metal"], "slab": "The slab was cut from the bulk crystal, with 4 atomic layers. The lowest 2 are held at the bulk's places. Here its cell has 64 Rh and Cl in all, on 0.99 nm², which makes 1.01 of the added species per nm².", "definition": "A binding energy is the energy that takes one electron out of that atom's core shell, with the other electrons relaxed and the nuclei held, as in the main line of an X-ray photoelectron spectrum (XPS). It counts from the Fermi level. For a shift from a gas, the clean face's work function is added. A shift is this line less the other, so that a positive one is a higher binding energy. Its initial-state part is the change in the depth of the shell's Kohn–Sham level without a hole, and its final-state part is the rest, which is negative where the hole is better screened. Satellites, multiplets and vibrations are left out.", "method": "Plane-wave PAW DFT in VASP 6.6.1, in r²SCAN, RPBE and PBEsol, all on that one structure, with a cutoff of 450 eV, real-space projectors, Gaussian smearing of 0.15 eV, a Γ-centred 3×3 mesh, and the Coulomb kernel cut off across the vacuum. The PAW files are Rh and Cl_GW. Each energy is the difference of two self-consistent total energies, with and without the hole (ΔSCF). The hole is spherical and has no spin, and the rest of the core is frozen. The runs have no spin. The electron goes to the Fermi level. Our own classical correction, for a charge and its mirror image with the calculated dipole, takes out the repulsion of the hole's periodic images. Charges are Bader's, from critic2, and count the hole's own. They're only a rough guide to a shift, since a hole makes its atom's basin swell, and the border between two atoms of one element moves easily. So a species' gain of Bader electrons overstates what the hole draws from the slab, most of all where its atom is bonded to the surface. A bond here is a distance within about 0.4 Å of the sum of two covalent radii.", "scale": "The calculation gives only differences, so each functional is made to match one measured line of each element, which no shift depends on: Cl 2p3/2 at 207.39 eV in HCl gas (as given by Beach, 1985); Rh 3d5/2 at 307.2 eV from the Fermi level in rhodium (as given by the X-Ray Data Booklet).", "known_errors": "Our lab check was on faces of metals, clean and with atoms or small molecules. r²SCAN missed 19 measured shifts of the substrate's own top atoms by 0.07 eV on average, or 20% of their mean size (RPBE by 0.06 eV and PBEsol by 0.06 eV), and by 0.1 at most, and had the right sign in 15 of the 15 of 0.2 eV or more. It missed 34 binding energies by 0.20 eV on average, or 0.05% (RPBE by 0.26 eV and PBEsol by 0.27 eV), and by 0.7 at most. In a change of those from one species or surface to another it missed by 0.29 eV, or 23% of the changes' mean size. That met our own marks. On the molecules by which we chose the PAW files, r²SCAN's shifts differed on average from those of all-electron PySCF, whose whole core relaxes, by 0.09 eV for Cl (3%; 7 molecules; 0.03 eV in the final-state part alone). No all-electron calculation has tested the frozen core of Rh. In tests on Al, Cu or Ru, a line moved by 0.02 eV on average and 0.07 at most with the holes twice as far apart, at the same coverage (6 holes, in PBEsol); by 0.01 eV on average and 0.02 at most with a finer k-mesh (6 holes, in PBEsol); by 0.04 eV on average and 0.14 at most with a cutoff of 600 eV and exact projectors (6 holes, in r²SCAN). At the top of a tall species the holes' distance moved one by 0.11 eV. No thicker slab of a metal was tested. No shift of a surface species from a free molecule was checked against measurements, and such a one also has the error of the face's vacuum level. The lines are for this coverage, and include the field of the species in the other cells. In three PBEsol tests outside metals, a quarter of the coverage moved a line by 0.14 to 0.37 eV, or 14 to 27% of the species' change to the vacuum level. A line also depends on its structure: bonds 0.02 Å shorter moved one molecule's Hf 4f by 0.22 eV.", "substrate": {"about": "Its own lines are of a hole in a supercell of 64 atoms of the bulk crystal, at the slab's calculated lattice. The scales' crystals have lattices of their own, so even a pure metal's line can differ a little from the one that sets its scale.", "binding_energy_eV": {"Rh 3d5/2": {"r²SCAN": 307.22, "RPBE": 307.22, "PBEsol": 307.22}}, "clean_face's_work_function_eV": {"r²SCAN": 5.14, "RPBE": 4.97, "PBEsol": 5.29}, "work_function_with_the_species_in_r²SCAN_eV": 5.13}, "lines": [{"line": "Cl 2p3/2", "atom": "Cl1", "which_is": "Cl, bonded to 3 Rh of the surface", "atoms_like_it_with_itself": 1, "bond_lengths_ang": {"surface Rh": [2.41, 2.42, 2.42]}, "height_over_the_clean_face's_outermost_heavy_atom_ang": 1.9, "binding_energy_eV": {"r²SCAN": 198.65, "RPBE": 198.73, "PBEsol": 198.78}, "shifts": [{"from": "free HCl's Cl bonded to H", "eV": {"r²SCAN": -3.61, "RPBE": -3.69, "PBEsol": -3.32}, "initial-state_part_in_r²SCAN_eV": 1.04, "final-state_part_in_r²SCAN_eV": -4.65}], "in_r²SCAN": {"bader_charge_without_and_with_the_hole_e": [-0.4, -0.01], "species'_gain_of_bader_electrons_with_the_hole": 0.61, "correction_for_the_hole's_images_already_included_eV": -0.01}}, {"line": "Rh 3d5/2", "atom": "Rh2", "which_is": "surface Rh bonded to 9 Rh, and to Cl of the species", "atoms_like_it_with_itself": 3, "bond_lengths_ang": {"Rh": "2.62 to 2.77", "species Cl": [2.41]}, "height_over_the_clean_face's_outermost_heavy_atom_ang": 0.0, "binding_energy_eV": {"r²SCAN": 306.88, "RPBE": 306.87, "PBEsol": 306.89}, "shifts": [{"from": "the substrate's own line", "eV": {"r²SCAN": -0.34, "RPBE": -0.35, "PBEsol": -0.33}, "initial-state_part_in_r²SCAN_eV": -0.4, "final-state_part_in_r²SCAN_eV": 0.06}], "in_r²SCAN": {"bader_charge_without_and_with_the_hole_e": [0.07, -0.06], "correction_for_the_hole's_images_already_included_eV": 0.0}}], "agreement_of_the_functionals": {"shifts_whose_sign_they_agree_on": 2, "shifts_whose_sign_they_disagree_on": 0, "their_mean_span": "0.19 eV, or 10% of the shifts' mean size"}, "clean_face's_top_atoms'_binding_energies_in_r²SCAN_eV": ["Rh bonded to 9 Rh, 0.0 Å deep: 306.79", "Rh bonded to 12 Rh, 2.2 Å deep: 307.41"], "structure": {"about": "In Å, with z along the outward normal. The atoms with lines are numbered, and the rest of the species and the slab's nearest atoms follow.", "cell_ang": [[10.714, 0.0, 0.0], [-5.357, 9.279, 0.0], [0.0, 0.0, 19.0]], "atoms": ["Cl1 0.00 0.00 0.00", "Rh2 -1.37 0.79 -1.82", "Rh 0.01 -1.60 -1.82", "Rh 1.39 0.79 -1.82", "Rh -2.65 1.53 -3.98", "Rh -4.02 0.77 -1.86", "Rh -2.68 3.10 -1.86", "Rh -1.32 -0.78 -4.01", "Rh 0.01 1.53 -4.01", "Rh -2.70 -1.57 -1.86", "Rh 0.01 3.12 -1.86"]}, "run_times": ["the ground state of a slab in VASP, in PBEsol and then RPBE and then r²SCAN (65 atoms): 1,561 s on 16 vCPUs (Intel Xeon).", "a core hole of a slab in VASP, in PBEsol and then RPBE and then r²SCAN, 2 runs (65 atoms): 1,284 to 1,326 s each on 16 vCPUs (AMD EPYC)."]}